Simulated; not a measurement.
{"formula": "Sc2NiCuGa4", "space_group": "Amm2", "property": "relaxed structure and formation energy", "method": {"name": "r²SCAN", "program": "dft", "known_error": "On alloys and other crystals with few anions or none in our tests, it missed measured formation enthalpies by 0.05 eV per atom and volumes by 1.5% on average. Its competing phases and elements may have used any of our builds. Put on one zero, their energies agreed within 0.13 meV per atom in nine of ten, but about one magnetic run in fifty ended in another state."}, "notes": ["A learned potential took the relaxation's first steps, and DFT finished it. No distortion of lower symmetry was looked for, except any that an order of spins or orbitals brings, so the crystal may be unstable against one.", "The hull is built from a list of measured and predicted phases of these elements, in the same method. Most of those were relaxed by a learned potential and then loosely by DFT, which in a few left the potential's cell as it was.", "In our tests the cohesive energies of 22 transition metals missed by 0.4 eV per atom on average, and a compound carries its elements' errors in proportion.", "The states at the Fermi level are averaged over about 0.1 eV.", "A label such as Sc1 counts that element's sites, in the structure's order.", "The formation energy is relative to hcp Sc (ferromagnetic in r²SCAN, unlike the real metal; the moments lower that metal by about 40 meV per Sc atom), ferromagnetic fcc Ni, fcc Cu and α-Ga.", "Our list of phases has no other structure of this formula, so none was compared."], "structure": {"cell": {"a": 6.37, "b": 4.07, "c": 9.568}, "sites": [["Sc", "2a", 0, 0, 0], ["Sc", "2b", 0.5, 0, 0.156], ["Ni", "2a", 0, 0, 0.2816], ["Cu", "2b", 0.5, 0, 0.8714], ["Ga", "4c", 0.1973, 0, 0.7103], ["Ga", "4c", 0.2972, 0, 0.4425]], "relaxed_in": "r²SCAN", "before_relaxation": {"source": "a calculated one from the Open Quantum Materials Database", "space_group": "Amm2", "cell": {"a": 6.421, "b": 4.093, "c": 9.643}, "sites": [["Sc", "2a", 0, 0, 0], ["Sc", "2b", 0.5, 0, 0.1541], ["Ni", "2a", 0, 0, 0.281], ["Cu", "2b", 0.5, 0, 0.8703], ["Ga", "4c", 0.1982, 0, 0.7091], ["Ga", "4c", 0.2961, 0, 0.4421]]}}, "values": {"formation_energy_eV_per_atom": -0.609, "energy_above_hull_meV_per_atom": 0, "cohesive_energy_eV_per_atom": 4.1, "band_gap_eV": 0.0, "states_at_fermi_level_per_eV_per_atom": 0.25, "unenhanced_sommerfeld_coefficient_mJ_per_K2_per_mol_of_atoms": 0.59, "density_g_per_cm3": 6.57, "volume_Å3_per_atom": 15.5, "magnetic_order": "none", "dimensions_of_bonding": 3, "is_polar": true, "nearest_neighbours_Å": {"Ni–Ga": 2.44, "Cu–Ga": 2.47, "Sc–Ni": 2.69, "Sc–Cu": 2.72}, "neighbours": {"Sc1": "3 Ni (1 at 2.69 and 2 at 2.92 Å), 10 Ga (4 at 2.83, 2 at 3.04 and 4 at 3.13 Å), 2 Cu at 3.41 Å and 2 Sc at 3.52 Å", "Sc2": "3 Cu (1 at 2.72 and 2 at 2.90 Å), 10 Ga (4 at 2.85, 2 at 3.03 and 4 at 3.16 Å), 2 Ni at 3.40 Å and 2 Sc at 3.52 Å", "Ni": "6 Ga (2 at 2.44 and 4 at 2.49 Å) and 3 Sc (1 at 2.69 and 2 at 2.92 Å)", "Cu": "6 Ga (2 at 2.47 and 4 at 2.50 Å) and 3 Sc (1 at 2.72 and 2 at 2.90 Å)", "Ga1": "1 Cu at 2.47 Å, 2 Ni at 2.49 Å, 2 Ga at 2.51 and 2.64 Å and 5 Sc (2 at 2.85, 1 at 3.04 and 2 at 3.13 Å) [2 more Ga at 3.08 Å]", "Ga2": "1 Ni at 2.44 Å, 2 Cu at 2.50 Å, 2 Ga at 2.58 and 2.64 Å and 5 Sc (2 at 2.83, 1 at 3.03 and 2 at 3.16 Å) [2 more Ga at 3.08 Å]"}, "shortest_distances_of_other_pairs_Å": {"Ni–Cu": 3.88}, "lowest_mixture_of_other_formulas": [{"formula": "ScNiGa2", "space_group": "Cmcm", "share_of_atoms": 0.444, "formation_energy_eV_per_atom": -0.686, "structure_is_from": "the Materials Project"}, {"formula": "Sc2CuGa3", "space_group": "P3m1", "share_of_atoms": 0.25, "formation_energy_eV_per_atom": -0.629, "structure_is_by_analogy": true}, {"formula": "ScCu6Ga6", "space_group": "Immm", "share_of_atoms": 0.181, "formation_energy_eV_per_atom": -0.277, "structure_is_from": "Alexandria"}, {"formula": "Sc3NiGa5", "space_group": "P-62m", "share_of_atoms": 0.125, "formation_energy_eV_per_atom": -0.721, "structure_is_by_analogy": true}], "energy_above_that_mixture_meV_per_atom": -7}, "notes_on_the_results": {"notes": ["The relaxed crystal is itself among the listed phases, one from OQMD.", "No lower state came from starting with parallel spins."]}, "run_times": {"relaxation_and_ground_state": ["The learned potential PET-OMat, first guess at the structure, which DFT may not use (8 atoms): 11 s on 4 vCPUs (AMD EPYC).", "r²SCAN single point, 5 runs (8 atoms): from 11 s (300 k-points, light settings) to 29 s (800 k-points) on 4 vCPUs (AMD EPYC), summing to 95 s.", "r²SCAN relaxation (8 atoms, 288 k-points, 5 steps): 10 s on 16 vCPUs (AMD EPYC).", "r²SCAN single point with band energies (8 atoms, 360 k-points, bands at 330 k-points): 19 s on 16 vCPUs (AMD EPYC).", "Together these used 15 vCPU-minutes."]}}